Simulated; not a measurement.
{"formula": "ZnF2", "space_group": "P4_2/mnm", "property": "the optical frequencies, with the atoms that move in each", "method": {"name": "lattice dynamics at Γ, starting from the crystal as relaxed in PBE0", "program": "our DFT code", "run_in": "PBE0", "as_run": ["Our DFT code calculated the vibrations at Γ by perturbation theory in PBE0, for the relaxed crystal."], "in_general": "The harmonic frequencies at the zone centre of the primitive cell are calculated in the ground state's own method and magnetic order, for a metal or an insulator. They leave out the longitudinal shift, anharmonicity and the rest of the zone, so they can't show that a crystal is stable. Against 15 or more crystals' measurements, r²SCAN's and HSE06's highest frequency was typically 2 or 3% off, more if soft. Our DFT code gives the force constants, or VASP the forces on displaced atoms, from which our own scripts take them. The scripts impose the crystal's symmetry and the acoustic sum rule, and find the modes."}, "notes": ["Our DFT code calculated the vibrations at Γ by perturbation theory in PBE0, for the relaxed crystal."], "structure": {"cell": {"a": 4.736, "c": 3.141}, "sites": [["Zn", "2a", 0, 0, 0], ["F", "4f", 0.304, 0.304, 0]], "relaxed_in": "PBE0", "starting_structure": "a measured one from the Crystallography Open Database"}, "values": {"lowest_optical_vibration_at_Γ_in_cm⁻¹": 76, "highest_vibration_at_Γ_without_the_longitudinal_shift_in_cm⁻¹": 513}, "notes_on_the_results": {"notes": ["Optical vibrations at Γ in cm⁻¹, each with the element that has the largest share of its kinetic energy: 76 (100% F), 121 (85% Zn), 172 (×2, 72% F), 240 (×2, 98% Zn), 240 (×2, 100% F), 257 (100% F), 288 (63% F), 332 (100% F), 350 (85% F), 369 (×2, 89% F), 513 (100% F). In a polar crystal these are the transverse frequencies.", "Each element's frequency in cm⁻¹, if one of its atoms moved in every primitive cell, all in step, with the other atoms held, as a root mean square over sites and directions: Zn 192 and F 290. That leaves out the forces between an atom and its own copies, the nearest 3.1 Å away, so an atom that moved alone could be far faster. The root mean square of all the frequencies at Γ, with the three acoustic ones as zero, is 261 cm⁻¹."]}, "run_times": {"this_calculation": ["Our DFT code, PBE0 DFPT Γ-point phonons with their ground state (6 atoms, 128 k-points): 63 s on 16 vCPUs (AMD EPYC)."]}}